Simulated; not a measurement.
{"material": "In₀.₀₆₂₅Al₀.₆₂₅Ga₀.₃₁₂₅N/GaN on ZnO(0001)", "family": "junctions of wurtzite nitrides and oxides", "design": {"substrate": "ZnO", "face": "0001", "first": "In0.0625Al0.625Ga0.3125N", "second": "GaN"}, "junction": "In₀.₀₆₂₅Al₀.₆₂₅Ga₀.₃₁₂₅N/GaN on ZnO(0001)", "substrate": "ZnO", "face": "0001", "method": "VASP. Each layer is strained to the substrate's lattice and relaxed in r²SCAN+rVV10. Its band edges are HSE06's, plus the shift that spin–orbit coupling gives the valence edge in r²SCAN. A superlattice of the two, relaxed in r²SCAN, lines them up. An alloy's conduction edge is the centre of its lowest unfolded valley.", "check_against_measurements": {"summary": "Against ten measured wurtzite junctions, all with GaN or ZnO as one side, changes in the barrier for holes were worse than predicting none. That comes from ScAlN on GaN, which missed a second-hand value (Jin et al., 2020, as quoted by Lonergan et al., 2026) by 0.79 eV. Our DFT code gives the same barrier within 0.01, and the cause is unchecked. Scandium was left out of these rules after that was seen. The other nine missed by 0.07 on average, where their measured barriers average only 0.11 and none is over 0.25, so they miss the bar too. Of four barriers for electrons, two came out at about half the measured value, and one at over twice it. Larger barriers are unchecked, and the gaps weren't scored.", "properties": {"barrier for electrons": {"bar": "missed, with only four measured junctions against the six needed, which were 0.18 eV off on barriers that average 0.33", "least_change_taken_as_resolved": "0.35 eV"}, "barrier for holes": {"bar": "missed, with an error in a change of 0.25 eV, or 0.09 without one junction with scandium, where predicting no change has 0.17 and the bar is half of that", "least_change_taken_as_resolved": "0.35 eV"}}, "failed": {"barrier for holes, counting one junction with scandium, which was then left out of the family": "an error in a change of 0.25 eV, against a bar of 0.09 and 0.17 for predicting no change"}}, "limits": "The atoms are at rest and the interfaces abrupt. Each layer is taken as coherent and uniform, whether or not it could be grown so. This method's gaps are mostly too small, by up to about 0.3 eV in cubic III–V compounds, 0.5 in cubic II–VI ones and 0.9 in ZnO, so it can close a narrow gap that is really open. On this polar face the layers' polarisation gives them fields. The barriers are the steps at the interfaces, without those. An alloy's small cell can split its top valence bands without any strain, which lifts its valence edge. The small cell also mixes the valleys, so the conduction edge can lie 0.3 eV above the cell's lowest level, and is then uncertain by about 0.1. The line-up is the mean over two cuts of the alloy's cell, of which the first is shown.", "definition": "A barrier is the step in energy that a carrier meets in passing from the first layer into the second, as the mean of the superlattice's two interfaces. For electrons it is the second layer's conduction edge less the first's, and for holes the first layer's valence edge less the second's.", "barriers_eV": {"HSE06": {"electrons": -0.533, "holes": -0.383}, "HSE06 with spin–orbit coupling": {"electrons": -0.533, "holes": -0.381}}, "alignment_as_calculated": "of type I, with both carriers in the second layer", "fields_along_0001_in_the_superlattices_layers_MV_per_cm": [2.7, -2.7], "first_layer": {"material": "In0.0625Al0.625Ga0.3125N", "cell": "one special quasirandom structure of 32 atoms", "unstrained_a_by_Vegards_law_A": 3.154, "mean_strain_in_plane_percent": 2.35, "strain_along_growth_axis_percent": -1.14, "mean_tensile_stress_in_plane_GPa": 10.0, "mean_bond_lengths_A": {"Al–N": 1.918, "Ga–N": 1.976, "In–N": 2.114}, "band_gap_eV": {"HSE06": 3.951, "HSE06 with spin–orbit coupling": 3.95}, "HSE06_valleys_above_conduction_edge_eV": {"Γ": [0.0], "U": [1.76, 1.77, 1.76], "M": [2.26, 2.25, 2.31], "K": [2.4]}, "r2SCAN_splitting_of_top_two_valence_bands_by_strain_and_the_cells_low_symmetry_eV": 0.136, "structure_before_relaxing": {"cell_A": [[6.456, 0.0, 0.0], [-3.228, 5.591, 0.0], [0.0, 0.0, 10.026]], "symbols": ["Al", "N", "Al", "N", "Ga", "N", "Al", "N", "Al", "N", "Al", "N", "Ga", "N", "Al", "N", "Ga", "N", "Al", "N", "Ga", "N", "Al", "N", "Al", "N", "Ga", "N", "Al", "N", "In", "N"], "positions_A": [[0.0, 1.864, 1.253], [0.0, 1.864, 3.133], [1.614, 0.932, 3.76], [1.614, 0.932, 0.627], [0.0, 1.864, 6.266], [0.0, 1.864, 8.146], [1.614, 0.932, 8.772], [1.614, 0.932, 5.639], [-1.614, 4.659, 1.253], [-1.614, 4.659, 3.133], [0.0, 3.727, 3.76], [0.0, 3.727, 0.627], [-1.614, 4.659, 6.266], [-1.614, 4.659, 8.146], [0.0, 3.727, 8.772], [0.0, 3.727, 5.639], [3.228, 1.864, 1.253], [3.228, 1.864, 3.133], [4.842, 0.932, 3.76], [4.842, 0.932, 0.627], [3.228, 1.864, 6.266], [3.228, 1.864, 8.146], [4.842, 0.932, 8.772], [4.842, 0.932, 5.639], [1.614, 4.659, 1.253], [1.614, 4.659, 3.133], [3.228, 3.727, 3.76], [3.228, 3.727, 0.627], [1.614, 4.659, 6.266], [1.614, 4.659, 8.146], [3.228, 3.727, 8.772], [3.228, 3.727, 5.639]]}, "structure_after_relaxing": {"cell_A": [[6.456, 0.0, 0.0], [-3.228, 5.591, 0.0], [0.0, 0.0, 10.05]], "symbols": ["Al", "N", "Al", "N", "Ga", "N", "Al", "N", "Al", "N", "Al", "N", "Ga", "N", "Al", "N", "Ga", "N", "Al", "N", "Ga", "N", "Al", "N", "Al", "N", "Ga", "N", "Al", "N", "In", "N"], "positions_A": [[-0.001, 1.863, 1.219], [-0.003, 1.866, 3.136], [1.602, 0.936, 3.72], [1.579, 0.907, 0.649], [-0.001, 1.867, 6.26], [-0.0, 1.866, 8.248], [1.621, 0.923, 8.786], [1.598, 0.939, 5.608], [-1.596, 4.666, 1.268], [-1.566, 4.686, 3.166], [0.003, 3.722, 3.719], [0.004, 3.73, 0.659], [-1.584, 4.673, 6.229], [-1.479, 4.735, 8.18], [0.005, 3.744, 8.782], [0.036, 3.734, 5.616], [3.231, 1.841, 1.268], [3.231, 1.817, 3.221], [4.855, 0.933, 3.733], [4.879, 0.902, 0.638], [3.228, 1.831, 6.228], [3.226, 1.707, 8.185], [4.833, 0.916, 8.773], [4.858, 0.897, 5.627], [1.599, 4.667, 1.271], [1.567, 4.69, 3.163], [3.226, 3.739, 3.734], [3.228, 3.768, 0.845], [1.584, 4.674, 6.228], [1.475, 4.735, 8.119], [3.219, 3.732, 8.757], [3.193, 3.75, 5.719]]}}, "second_layer": {"material": "GaN", "cell": "four atoms", "unstrained_a_by_Vegards_law_A": 3.182, "mean_strain_in_plane_percent": 1.45, "strain_along_growth_axis_percent": -0.68, "mean_tensile_stress_in_plane_GPa": 6.2, "mean_bond_lengths_A": {"Ga–N": 1.961}, "band_gap_eV": {"HSE06": 3.035, "HSE06 with spin–orbit coupling": 3.036}, "HSE06_valleys_above_conduction_edge_eV": {"Γ": [0.0], "U": [2.31, 2.31, 2.31], "M": [3.06, 3.06, 3.06], "K": [3.4]}, "r2SCAN_splitting_of_top_two_valence_bands_eV": 0.08, "structure_before_relaxing": {"cell_A": [[3.228, 0.0, 0.0], [-1.614, 2.796, 0.0], [0.0, 0.0, 5.137]], "symbols": ["Ga", "N", "Ga", "N"], "positions_A": [[0.0, 1.864, 1.284], [0.0, 1.864, 3.21], [1.614, 0.932, 3.852], [1.614, 0.932, 0.642]]}, "structure_after_relaxing": {"cell_A": [[3.228, 0.0, 0.0], [-1.614, 2.796, 0.0], [0.0, 0.0, 5.146]], "symbols": ["Ga", "N", "Ga", "N"], "positions_A": [[0.0, 1.864, 1.273], [0.0, 1.864, 3.229], [1.614, 0.932, 3.846], [1.614, 0.932, 0.657]]}}, "superlattice_before_relaxing": {"cell_A": [[6.456, 0.0, 0.0], [-3.228, 5.591, 0.0], [0.0, 0.0, 30.512]], "symbols": ["Al", "N", "Al", "N", "Ga", "N", "Al", "N", "Al", "N", "Al", "N", "Ga", "N", "Al", "N", "Ga", "N", "Al", "N", "Ga", "N", "Al", "N", "Al", "N", "Ga", "N", "Al", "N", "In", "N", "Al", "N", "Al", "N", "Al", "N", "Al", "N", "Ga", "N", "Al", "N", "Al", "N", "Ga", "N", "Ga", "N", "Ga", "N", "Ga", "N", "Ga", "N", "Ga", "N", "Ga", "N", "Ga", "N", "Ga", "N", "Ga", "N", "Ga", "N", "Ga", "N", "Ga", "N", "Ga", "N", "Ga", "N", "Ga", "N", "Ga", "N", "Ga", "N", "Ga", "N", "Ga", "N", "Ga", "N", "Ga", "N", "Ga", "N", "Ga", "N", "Ga", "N"], "positions_A": [[-0.001, 1.863, 1.219], [-0.003, 1.866, 3.136], [1.602, 0.936, 3.72], [1.579, 0.907, 0.649], [-0.001, 1.867, 6.26], [-0.0, 1.866, 8.248], [1.621, 0.923, 8.786], [1.598, 0.939, 5.608], [-1.596, 4.666, 1.268], [-1.566, 4.686, 3.166], [0.003, 3.722, 3.719], [0.004, 3.73, 0.659], [-1.584, 4.673, 6.229], [-1.479, 4.735, 8.18], [0.005, 3.744, 8.782], [0.036, 3.734, 5.616], [3.231, 1.841, 1.268], [3.231, 1.817, 3.221], [4.855, 0.933, 3.733], [4.879, 0.902, 0.638], [3.228, 1.831, 6.228], [3.226, 1.707, 8.185], [4.833, 0.916, 8.773], [4.858, 0.897, 5.627], [1.599, 4.667, 1.271], [1.567, 4.69, 3.163], [3.226, 3.739, 3.734], [3.228, 3.768, 0.845], [1.584, 4.674, 6.228], [1.475, 4.735, 8.119], [3.219, 3.732, 8.757], [3.193, 3.75, 5.719], [-0.001, 1.863, 11.27], [-0.003, 1.866, 13.187], [1.602, 0.936, 13.771], [1.579, 0.907, 10.699], [-1.596, 4.666, 11.319], [-1.566, 4.686, 13.216], [0.003, 3.722, 13.77], [0.004, 3.73, 10.709], [3.231, 1.841, 11.318], [3.231, 1.817, 13.271], [4.855, 0.933, 13.783], [4.879, 0.902, 10.689], [1.599, 4.667, 11.322], [1.567, 4.69, 13.213], [3.226, 3.739, 13.784], [3.228, 3.768, 10.896], [-0.0, 1.864, 16.348], [0.0, 1.864, 18.305], [1.614, 0.932, 18.921], [1.614, 0.932, 15.732], [-0.0, 1.864, 21.494], [0.0, 1.864, 23.45], [1.614, 0.932, 24.067], [1.614, 0.932, 20.878], [-0.0, 1.864, 26.64], [0.0, 1.864, 28.596], [1.614, 0.932, 29.213], [1.614, 0.932, 26.023], [-1.614, 4.659, 16.348], [-1.614, 4.659, 18.305], [-0.0, 3.727, 18.921], [-0.0, 3.727, 15.732], [-1.614, 4.659, 21.494], [-1.614, 4.659, 23.45], [-0.0, 3.727, 24.067], [-0.0, 3.727, 20.878], [-1.614, 4.659, 26.64], [-1.614, 4.659, 28.596], [-0.0, 3.727, 29.213], [-0.0, 3.727, 26.023], [3.228, 1.864, 16.348], [3.228, 1.864, 18.305], [4.842, 0.932, 18.921], [4.842, 0.932, 15.732], [3.228, 1.864, 21.494], [3.228, 1.864, 23.45], [4.842, 0.932, 24.067], [4.842, 0.932, 20.878], [3.228, 1.864, 26.64], [3.228, 1.864, 28.596], [4.842, 0.932, 29.213], [4.842, 0.932, 26.023], [1.614, 4.659, 16.348], [1.614, 4.659, 18.305], [3.228, 3.727, 18.921], [3.228, 3.727, 15.732], [1.614, 4.659, 21.494], [1.614, 4.659, 23.45], [3.228, 3.727, 24.067], [3.228, 3.727, 20.878], [1.614, 4.659, 26.64], [1.614, 4.659, 28.596], [3.228, 3.727, 29.213], [3.228, 3.727, 26.023]]}, "superlattice_after_relaxing": {"cell_A": [[6.456, 0.0, 0.0], [-3.228, 5.591, 0.0], [0.0, 0.0, 30.512]], "symbols": ["Al", "N", "Al", "N", "Ga", "N", "Al", "N", "Al", "N", "Al", "N", "Ga", "N", "Al", "N", "Ga", "N", "Al", "N", "Ga", "N", "Al", "N", "Al", "N", "Ga", "N", "Al", "N", "In", "N", "Al", "N", "Al", "N", "Al", "N", "Al", "N", "Ga", "N", "Al", "N", "Al", "N", "Ga", "N", "Ga", "N", "Ga", "N", "Ga", "N", "Ga", "N", "Ga", "N", "Ga", "N", "Ga", "N", "Ga", "N", "Ga", "N", "Ga", "N", "Ga", "N", "Ga", "N", "Ga", "N", "Ga", "N", "Ga", "N", "Ga", "N", "Ga", "N", "Ga", "N", "Ga", "N", "Ga", "N", "Ga", "N", "Ga", "N", "Ga", "N", "Ga", "N"], "positions_A": [[-0.001, 1.865, 1.246], [-0.002, 1.864, 3.144], [1.603, 0.931, 3.71], [1.576, 0.912, 0.681], [-0.001, 1.865, 6.254], [-0.001, 1.864, 8.242], [1.62, 0.921, 8.791], [1.601, 0.934, 5.597], [-1.613, 4.658, 1.244], [-1.58, 4.677, 3.143], [0.003, 3.723, 3.707], [-0.0, 3.726, 0.696], [-1.582, 4.672, 6.233], [-1.479, 4.733, 8.179], [0.005, 3.741, 8.79], [0.037, 3.736, 5.604], [3.23, 1.866, 1.245], [3.23, 1.826, 3.2], [4.852, 0.928, 3.719], [4.88, 0.912, 0.677], [3.229, 1.827, 6.232], [3.227, 1.705, 8.185], [4.834, 0.914, 8.78], [4.854, 0.891, 5.614], [1.613, 4.66, 1.24], [1.58, 4.679, 3.135], [3.225, 3.735, 3.75], [3.229, 3.771, 0.684], [1.583, 4.673, 6.232], [1.474, 4.733, 8.12], [3.219, 3.73, 8.768], [3.193, 3.748, 5.722], [0.0, 1.862, 11.29], [-0.0, 1.866, 13.21], [1.608, 0.933, 13.805], [1.576, 0.907, 10.7], [-1.595, 4.667, 11.331], [-1.562, 4.691, 13.223], [0.0, 3.727, 13.798], [0.004, 3.727, 10.715], [3.229, 1.837, 11.328], [3.229, 1.812, 13.276], [4.849, 0.933, 13.807], [4.881, 0.902, 10.694], [1.597, 4.667, 11.337], [1.563, 4.692, 13.227], [3.229, 3.738, 13.783], [3.227, 3.768, 10.905], [0.001, 1.866, 16.333], [0.0, 1.866, 18.298], [1.615, 0.934, 18.909], [1.608, 0.934, 15.699], [0.0, 1.864, 21.49], [0.0, 1.864, 23.457], [1.615, 0.932, 24.07], [1.614, 0.933, 20.876], [0.0, 1.865, 26.647], [0.001, 1.866, 28.609], [1.61, 0.931, 29.229], [1.615, 0.932, 26.037], [-1.608, 4.663, 16.331], [-1.611, 4.662, 18.297], [0.0, 3.729, 18.911], [0.0, 3.725, 15.695], [-1.615, 4.66, 21.488], [-1.614, 4.66, 23.455], [0.0, 3.728, 24.068], [0.0, 3.728, 20.878], [-1.613, 4.659, 26.647], [-1.613, 4.658, 28.613], [-0.0, 3.726, 29.234], [0.0, 3.728, 26.033], [3.228, 1.86, 16.326], [3.228, 1.862, 18.293], [4.842, 0.934, 18.909], [4.848, 0.934, 15.701], [3.228, 1.866, 21.488], [3.228, 1.864, 23.455], [4.841, 0.932, 24.07], [4.842, 0.933, 20.876], [3.228, 1.864, 26.652], [3.228, 1.866, 28.623], [4.846, 0.931, 29.227], [4.841, 0.932, 26.037], [1.609, 4.663, 16.332], [1.611, 4.662, 18.297], [3.228, 3.728, 18.901], [3.229, 3.732, 15.741], [1.615, 4.66, 21.488], [1.615, 4.66, 23.455], [3.228, 3.727, 24.07], [3.228, 3.728, 20.871], [1.613, 4.659, 26.647], [1.614, 4.657, 28.613], [3.228, 3.731, 29.229], [3.228, 3.727, 26.037]]}, "run_times": ["r²SCAN+rVV10 relaxation of a strained layer in VASP, 2 runs (4 to 32 atoms): 114 to 1,070 s each on 16 vCPUs (AMD EPYC, Intel Xeon).", "r²SCAN and HSE06 levels of a strained layer in VASP, 2 runs (4 to 32 atoms): 253 to 1,705 s each on 16 vCPUs (AMD EPYC).", "r²SCAN levels of a strained layer, without and with spin–orbit coupling, in VASP, 2 runs (4 to 32 atoms): 70 to 785 s each on 16 vCPUs (AMD EPYC, Intel Xeon).", "r²SCAN relaxation of the superlattice in VASP, 2 runs (96 atoms): 1,768 to 1,785 s each on 60 vCPUs (AMD EPYC)."]}